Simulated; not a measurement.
{"formula": "MnTe", "space_group": "P6_3/mmc", "property": "surface energy and band edges", "of": {"face": "(1 0 -1 1)", "termination": "half a plane of Mn, with Te at 1.30 Å beneath it as cut"}, "method": {"name": "r²SCAN+rVV10 on a slab, with HSE06 for the band edges that are marked so", "program": "dft"}, "notes": ["The cut leaves half of one plane on each side, and a face that ends in a whole plane can have very different values.", "The cut breaks 16.3 Mn–Te (2.89 Å) and 3.3 Mn–Mn (3.29 Å) bonds per nm², for the two new faces together.", "The slab is bare and stoichiometric. A learned potential (PET-OMat) chose its cut and starting positions, from which r²SCAN+rVV10 relaxed it, with its middle held.", "The values leave out spin–orbit coupling.", "The remaining notes are on the crystal's structure and ground state.", "A real form can lie above another if it is made at high pressure or temperature. DFT can also misrank two forms, as r²SCAN puts rutile above anatase, and hcp Co above bcc.", "Without a U, the gap in r²SCAN+rVV10 of a compound with moments on an open d shell can be several times too narrow.", "With spin–orbit coupling a gap in r²SCAN+rVV10 is usually too narrow, so it needn't be nearer the real one than the gap without.", "r²SCAN+rVV10 can choose the wrong magnetic order, or give one to a crystal that really has none."], "caution": "Some of these results are doubtful; see the notes after them.", "structure": {"cell": {"a": 4.108, "c": 6.576}, "sites": [["Mn", "2a", 0, 0, 0], ["Te", "2c", "1/3", "2/3", 0.25]], "relaxed_in": "r²SCAN+rVV10", "starting_structure": "a measured one from the Crystallography Open Database", "slab": {"atoms": 56, "thickness_A": 21.9, "surface_cell": {"a": 4.11, "b": 14.95, "gamma": 90.0}}}, "values": {"surface_energy_J_per_m2": null, "ionisation_energy_eV": null, "electron_affinity_eV": null}, "ground_state": {"method": "r²SCAN+rVV10", "program": "dft", "energy_above_hull_meV_per_atom": 12, "magnetic_order": "antiferromagnetic"}, "notes_on_the_results": {"notes": ["The slab, or the cell that it's set against, may not have kept the crystal's state of spins and orbitals, since the slab has under a quarter of that cell's gap. So its figures are unreliable, and none is given as a value.", "The remaining notes are on the crystal's structure and ground state.", "The crystal lies 12 meV per atom above another structure of this formula, one from our own calculations in space group P4/nmm."], "on_the_method": {"known_error": "None applies, since it gives no value."}}, "run_times": {"this_property": ["The learned potential PET-OMat, first guess at the structure, which DFT may not use (4 atoms): 6 s on 4 vCPUs (Intel Xeon).", "The learned potential PET-OMat, screening and relaxations of candidate slabs, 3 runs (at most 96 atoms): from 18 s (1 face) to 2.0 min (13 faces) on 16 vCPUs, summing to 2.7 min.", "r²SCAN+rVV10 relaxation in a fixed cell, 7 runs (spin-polarised, cell with vacuum): from 28 s (16 atoms, 24 k-points, 5 steps) to 2.7 min (40 atoms, 12 k-points, 8 steps) on 16 vCPUs (AMD EPYC), summing to 10 min.", "r²SCAN+rVV10 single point, 10 runs (spin-polarised): from 10 s (8 atoms, 168 k-points) to 3.7 min (56 atoms, 56 k-points, cell with vacuum) on 16 vCPUs (AMD EPYC), summing to 11 min.", "r²SCAN+rVV10 single point, 2 runs (spin-polarised): 17 s (4 atoms, 350 k-points) and 26 s (16 atoms, 12 k-points, cell with vacuum) on 4 vCPUs (AMD EPYC).", "HSE06 single point with band energies (4 atoms, 100 k-points, bands at 5 k-points, spin-polarised): 18 s on 16 vCPUs (AMD EPYC).", "r²SCAN+rVV10 single point with band energies, 2 runs (4 atoms, bands at 1 k-point, spin-polarised): 7 s (100 k-points) and 9 s (245 k-points) on 4 vCPUs (AMD EPYC).", "r²SCAN+rVV10 single point with band energies, 2 runs (bands at 26 k-points, spin-polarised, cell with vacuum): 53 s (24 atoms, 35 k-points) and 2.1 min (32 atoms, 28 k-points) on 16 vCPUs (AMD EPYC).", "HSE06 single point (40 atoms, 10 k-points, spin-polarised, cell with vacuum): 1.8 h on 32 vCPUs (AMD EPYC).", "HSE06 single point, 2 runs (12 k-points, spin-polarised, cell with vacuum): 14 min (16 atoms) and 35 min (24 atoms) on 16 vCPUs (AMD EPYC).", "Together these used 77 vCPU-hours.", "These runs were for 3 cuts of its faces together."]}}